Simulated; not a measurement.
{"formula": "SrY2F8", "space_group": "C2", "property": "Bader charges", "method": {"name": "r²SCAN, with Bader's analysis of the density", "program": "our DFT code", "known_error": "In our tests on over 100 crystals, our DFT code's and VASP's mean charges of an element differed by 0.01 e in the median, and by about 0.3 e at most, in perchlorates, where our DFT code's match a calculation with all the electrons."}, "notes": ["A Bader charge is not an oxidation state: in a salt it's usually smaller, and in an alloy it also counts how the atoms share the space.", "Our own script averages the atoms' charges, and gives any maximum of the density on a bond between two like atoms of a non-metal or metalloid to those atoms.", "The remaining notes are on the crystal's structure and ground state.", "The gap of a halide in r²SCAN is typically 25 to 35% too narrow, by our tests."], "caution": "The crystal's structure or ground state is in some doubt; see the notes after the results.", "values": {"mean_charges_e": {"Sr": 1.75, "Y": 2.41, "F": -0.82}, "mean_basin_volumes_Å3": {"Sr": 16.2, "Y": 11.8, "F": 12.8}}, "structure": {"cell": {"a": 13.109, "b": 4.208, "c": 5.584, "beta": 112.61}, "sites": [["Sr", "2a", 0, 0, 0], ["Y", "4c", 0.1596, 0.5064, 0.6699], ["F", "4c", 0.0129, 0.4846, 0.2731], ["F", "4c", 0.0982, 0.9902, 0.6778], ["F", "4c", 0.1889, 0.8231, 0.3579], ["F", "4c", 0.1965, 0.3167, 0.0711]], "relaxed_in": "r²SCAN", "starting_structure": "a calculated one from the Alexandria database"}, "ground_state": {"method": "r²SCAN", "program": "our DFT code", "energy_above_hull_meV_per_atom": 61, "magnetic_order": "none"}, "notes_on_the_results": {"notes": ["The remaining notes are on the crystal's structure and ground state.", "Another structure of this formula, one built by analogy with a form of BaY₂F₈, in space group C2/m, lies 38 meV per atom below the crystal."]}, "run_times": {"this_property": ["Our DFT code, r²SCAN single point with Bader charges (11 atoms, 315 k-points): 49 s on 4 vCPUs (Intel Xeon)."]}}